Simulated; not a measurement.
{"formula": "LiBa2GaS4", "space_group": "P2_1/m", "property": "orbital make-up of the electronic states", "method": {"name": "r²SCAN+rVV10, with Löwdin's projections of the states", "program": "our DFT code", "known_error": "In our tests on 61 crystals, our DFT code and VASP agreed within 0.05 eV on a centre and 1 point on a share nine times in ten, but another choice of orbitals often changes a share by 10 to 60% of itself, and typically moves a centre by 0.1 eV, or by 0.3 for an early metal's d and 0.7 for a metal's p."}, "notes": ["Our DFT code projects the states on free atoms' orbitals, made orthogonal by Löwdin's method, and our own script averages over energy, so counts and shares are approximate.", "A shell's centre is the mean energy of the middle 80% of its filled states, over all its element's atoms, and its marks are the means around their 10% and 90% points. Its count includes its share of the bonds, so a formally empty shell has one too.", "Energies are from the valence-band top, and states are counted down to −17 eV. A shell may have gaps between its marks, so its centre is a mean and needn't be a level. Weight in a distant band can pull a mark far out, and the centre too.", "The shares of the highest filled and the lowest empty state are means over any states that are degenerate with them. Those within 0.3 eV can differ, since a flatter band nearby can outweigh that state.", "The rest of the states lies in shells that aren't named, such as most elements' outer s, or in no orbital, as between the atoms. Most metals' empty p shells aren't projected on, so their neighbours' counts and shares take in part of that weight.", "The empty d shell of Ba is projected on for the shares, and not for the counts.", "The d shell of Ba is wide enough to take in part of the neighbours' states, so its weight in the filled states can be too high.", "These states are calculated without spin–orbit coupling, which would split Ba 5p.", "The remaining notes are on the crystal's structure and ground state.", "The gap in r²SCAN+rVV10 is typically 20 to 30% too narrow, by our tests."], "values": {"filled_shells": {"Ba 5p": {"electrons_per_atom": 6.0, "centre_eV": -11.96, "lower_mark_eV": -12.8, "upper_mark_eV": -10.9}, "Ga 4s": {"electrons_per_atom": 0.9, "centre_eV": -7.63, "lower_mark_eV": -13.2, "upper_mark_eV": -5.3}, "Ga 4p": {"electrons_per_atom": 1.8, "centre_eV": null, "lower_mark_eV": null, "upper_mark_eV": -2.4}, "S 3p": {"electrons_per_atom": 5.2, "centre_eV": -1.64, "lower_mark_eV": -3.8, "upper_mark_eV": -0.6}}, "shares_within_0.3_eV_of_the_valence_band_top_percent": {"S 3p": 95, "Ba 5d": 2, "the rest": 3}, "shares_within_0.3_eV_of_the_conduction_band_bottom_percent": {"Ba 5d": 81, "Ga 4p": 6, "S 3p": 5, "the rest": 8}, "shares_of_the_highest_filled_state_percent": {"S 3p": 97, "Ba 5d": 1, "the rest": 2}, "shares_of_the_lowest_empty_state_percent": {"Ba 5d": 84, "Ga 4p": 6, "S 3p": 3, "the rest": 7}}, "structure": {"cell": {"a": 7.211, "b": 6.952, "c": 8.226, "beta": 106.59}, "sites": [["Li", "2e", 0.2213, 0.25, 0.3055], ["Ba", "2e", 0.745, 0.25, 0.4367], ["Ba", "2e", 0.7599, 0.25, 0.9398], ["Ga", "2e", 0.2234, 0.25, 0.8042], ["S", "2e", 0.3957, 0.25, 0.0847], ["S", "2e", 0.4018, 0.25, 0.6132], ["S", "4f", 0.0116, 0.0011, 0.7471]], "relaxed_in": "r²SCAN+rVV10", "starting_structure": "a calculated one from the Open Quantum Materials Database"}, "ground_state": {"method": "r²SCAN+rVV10", "program": "our DFT code", "energy_above_hull_meV_per_atom": 0, "magnetic_order": "none"}, "notes_on_the_results": {"notes": ["Part of Ga 4p lies far down, among the s bands, which pull its lower mark down to −12.5 eV, and can pull its centre too, which comes out at −6.06 eV, so neither is given as a value.", "The highest energy at which Ba 5p holds most of the states is −11.39 eV, with no empty range between that and the next filled states."]}, "run_times": {"this_property": ["Our DFT code, r²SCAN+rVV10 single point with density of states, 2 runs (16 atoms, 4×4×4 k-mesh, 448-point k-mesh for the density of states): 38 to 40 s each on 16 vCPUs (AMD EPYC).", "Of these, the runs added for the analysis of the shells (methods run: r²SCAN+rVV10) used 11 vCPU-minutes.", "Of these, the runs added for the analysis of the band edges (methods run: r²SCAN+rVV10) used 10 vCPU-minutes.", "A calculation may also rest on runs that weren't added for it."]}}